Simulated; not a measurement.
{"material": "amorphous SiO₂/largely crystalline HfO₂ with an oxide layer of 75% Sc and 25% V", "family": "dipole layers between amorphous silica and largely crystalline hafnia", "design": {"dopant": "V", "codopant": "Sc", "share": 75}, "added_cations_1e14_per_cm2": {"Sc": 5.44, "V": 1.81}, "method": "Learned potentials made this structure. NEP89 quenched the two films, and PET-MAD relaxed them, and then, with every mass set to 25 u, melted the middle of the stack at 5000 K, held it at 3200 K for 4.5 ps, cooled it to 1400 K in 9 ps and then to 100 K, and relaxed it. r²SCAN at 500 eV (PAW, Γ point, dipole correction) then relaxed it for up to 12 steps, towards 0.12 eV/Å. Atoms tagged 0 stayed where the potentials put them, and those tagged 2 moved as one body. The undoped stacks' and crystalline oxides' values were calculated beforehand in the DFT code, with the same PAW files. A threshold shift is the vacuum step of a blank, which is the same stack with a layer of HfO₂, less this stack's.", "check_against_measurements": "This method missed its check: for six elements, differences between mean shifts were 0.32 V off, where 0.25 was allowed and predicting no change gives 0.44. That supports a large change's direction, and not its size. The other quantities are unchecked. Measured with Sc alone, in other stacks: −0.05 V for a whole film of its oxide, with fixed charge taken out (Adachi et al., ECS Transactions 11(4), 157, 2007). No measured shift was compared for V.", "limits": "There is no silicon channel, gate metal or fixed charge, and the layer was put at the interface by hand. The potentials have no explicit long-range electrostatics. PET-MAD's energies favour large dipoles more than r²SCAN's do, so it probably exaggerates differences between layers. The slab's free faces can set its gap. The melt's height is fixed by an assumed volume for each oxide, which the added thickness mostly repeats.", "note": "This is one small glass. Its step scatters from glass to glass by 0.6 to 1.2 V, depending on the layer, so only the mean of many is a prediction. A state's shares are as the DFT code divides it among the atoms, and another division would give other shares.", "zero_of_the_shifts": "The blank only adds HfO₂ to HfO₂, which should shift nothing, yet its vacuum step lies 0.26 ± 0.05 V from that of the stack with no layer, for an unknown cause. So the zero of these shifts is unsure by about that much, and those from the blank were mostly more negative than the measured ones. This layer's mean shift is negative from the blank and positive from the stack with no layer, so the calculation doesn't show which way it moves a threshold.", "threshold_shift_of_all_cells_V": {"mean": -0.195, "standard_error": 0.083, "cells": 126, "mean_from_the_stack_with_no_layer": 0.074}, "r2SCAN": {"vacuum_step_hafnia_less_silica_eV": -1.468, "slab_gap_eV": 2.401, "highest_filled_state_shares": {"O": 0.94, "Si": 0.0, "Hf": 0.05, "Sc": 0.01, "V": 0.0}, "lowest_empty_state_shares": {"O": 0.27, "Si": 0.0, "Hf": 0.02, "Sc": 0.03, "V": 0.68}, "threshold_shift_V": -0.234, "largest_force_left_eV_per_angstrom": 0.076, "dopants": {"Sc": {"effective_coordination_number": 5.04, "oxygen_bond_angstrom": 2.082, "share_of_its_oxygens_on_Si": 0.36, "share_of_its_oxygens_on_Hf": 0.52}, "V": {"effective_coordination_number": 3.92, "oxygen_bond_angstrom": 1.714, "share_of_its_oxygens_on_Si": 0.12, "share_of_its_oxygens_on_Hf": 0.5}}, "Si_O_Si_bridges": 43, "oxygens_on_one_Si": 10, "O_O_bonds": 0}, "structure_from_the_learned_potentials": {"cell_angstrom": [10.5, 10.5, 29.0], "elements": "O O O O O Si Si Si Si O Si Si O O O O O O O O Si Si O O Si Si O O O O Si O O Si Si O O Si O O Si Si Si Si O Si O O O O O O Si Si O O O Si O O O O O Si O O O O O Si O O Hf O Hf Hf Hf Hf O O O O O O O O O O O Hf O O O O O O O O O O O O O O Hf Hf Hf O O O O O Hf Hf Hf O O O O O Hf Hf Hf Hf Hf Hf O Hf O Hf Hf O O O O O Hf Hf O O Hf O O O Sc O O V V O O O O Sc O O Sc Sc O Sc O O O O O Sc", "tags": "0110100111100100111001010110001111000011111110111000011100000000001110012211112111212112212221211212122112122121212112121221222211221111212221121111111111111111111111", "positions_angstrom": [[1.5, 6.109, 8.634], [9.924, 2.679, 11.802], [1.247, 9.181, 10.51], [9.453, 1.032, 5.307], [7.254, 4.665, 17.969], [4.208, 8.184, 6.312], [9.647, 2.476, 6.102], [9.98, 1.805, 15.193], [0.361, 8.151, 11.392], [3.758, 9.756, 10.785], [8.277, 4.515, 9.395], [3.072, 6.487, 8.501], [7.533, 4.379, 8.003], [5.771, 2.251, 13.324], [8.498, 3.562, 5.688], [2.8, 2.696, 7.626], [2.184, 1.191, 9.934], [5.467, 5.176, 11.583], [5.131, 5.059, 14.444], [9.347, 2.106, 7.665], [7.524, 4.675, 6.417], [9.499, 3.854, 12.865], [7.769, 8.031, 7.746], [4.008, 3.03, 15.476], [6.704, 9.218, 7.776], [10.47, 6.443, 8.883], [6.917, 1.426, 18.13], [3.265, 4.152, 5.542], [8.193, 6.123, 6.032], [9.105, 8.671, 5.506], [2.254, 10.386, 10.962], [1.658, 1.383, 18.041], [9.222, 0.73, 9.84], [6.321, 1.018, 12.374], [9.963, 10.041, 5.818], [0.976, 9.902, 5.299], [5.645, 8.907, 6.591], [2.952, 1.328, 8.491], [7.076, 6.978, 12.676], [1.97, 5.492, 14.481], [7.033, 5.586, 11.833], [4.071, 6.082, 11.551], [8.81, 1.898, 10.906], [1.559, 5.722, 12.933], [9.779, 4.985, 9.031], [2.338, 2.895, 6.07], [6.218, 10.042, 12.958], [3.715, 6.584, 10.022], [7.669, 5.67, 10.347], [3.351, 7.867, 7.665], [0.69, 3.065, 5.937], [9.98, 10.101, 7.441], [4.397, 5.188, 6.18], [5.004, 10.381, 9.967], [5.965, 9.256, 9.27], [2.779, 5.16, 12.006], [5.934, 4.643, 5.977], [2.359, 10.478, 5.914], [3.961, 5.355, 7.748], [3.424, 9.337, 5.492], [2.252, 0.192, 7.546], [2.692, 1.472, 5.319], [4.458, 0.77, 8.754], [8.807, 7.499, 6.639], [10.143, 7.243, 7.502], [4.354, 6.725, 5.565], [10.132, 7.249, 10.252], [8.074, 3.071, 10.085], [5.665, 1.029, 10.905], [9.003, 0.622, 8.222], [7.481, 0.161, 7.792], [1.26, 7.247, 12.414], [4.011, 4.977, 23.272], [5.161, 3.226, 23.697], [8.367, 8.489, 19.533], [3.021, 4.986, 16.065], [0.384, 6.731, 18.379], [7.985, 7.585, 16.295], [10.411, 3.236, 23.701], [1.741, 10.195, 20.104], [4.106, 6.706, 19.766], [4.194, 10.308, 19.843], [2.719, 3.234, 23.648], [1.26, 8.699, 15.15], [5.482, 4.977, 21.883], [1.652, 3.343, 19.915], [9.903, 4.948, 17.975], [5.48, 8.479, 21.881], [10.408, 10.235, 23.696], [5.589, 10.272, 18.434], [7.966, 10.233, 23.646], [8.008, 8.483, 21.689], [5.482, 1.48, 21.878], [1.844, 3.491, 16.604], [2.716, 10.23, 23.643], [9.338, 10.219, 19.494], [8.817, 5.974, 15.606], [2.76, 1.486, 21.688], [1.063, 1.375, 15.041], [2.758, 8.484, 21.684], [4.381, 1.48, 17.873], [5.158, 10.229, 23.693], [5.156, 6.727, 23.696], [2.071, 5.623, 17.813], [5.562, 6.819, 18.303], [1.346, 10.236, 22.17], [2.92, 1.443, 19.582], [8.009, 4.982, 21.691], [10.407, 6.732, 23.697], [9.456, 8.004, 17.696], [7.964, 6.736, 23.646], [1.807, 8.314, 17.823], [6.6, 3.23, 22.171], [8.279, 1.345, 19.64], [1.35, 3.236, 22.172], [4.188, 3.247, 19.697], [4.463, 8.548, 18.095], [8.011, 1.485, 21.69], [6.824, 10.169, 20.057], [7.968, 3.233, 23.648], [3.072, 4.989, 19.541], [4.009, 8.478, 23.269], [9.259, 8.482, 23.274], [8.421, 4.86, 19.599], [6.596, 6.729, 22.172], [9.262, 4.982, 23.275], [2.715, 6.734, 23.639], [4.014, 1.479, 23.272], [1.582, 6.814, 20.038], [5.716, 3.175, 18.344], [6.597, 10.231, 22.171], [0.23, 8.484, 21.884], [6.875, 6.672, 19.87], [9.397, 3.005, 19.536], [4.545, 4.935, 17.789], [6.652, 3.282, 15.837], [9.263, 1.485, 23.275], [2.942, 8.583, 19.601], [0.232, 1.488, 21.885], [2.76, 4.979, 21.686], [1.345, 6.733, 22.168], [6.982, 8.608, 17.995], [3.586, 7.241, 15.728], [0.23, 4.983, 21.882], [8.546, 4.238, 16.352], [9.336, 0.475, 14.539], [7.911, 1.219, 12.062], [5.465, 3.405, 14.652], [2.568, 8.591, 16.201], [7.288, 8.52, 14.765], [9.612, 2.383, 16.685], [7.983, 4.468, 12.637], [0.132, 4.97, 12.706], [2.648, 1.612, 16.332], [9.84, 8.956, 12.409], [3.314, 10.088, 16.059], [7.81, 8.894, 12.953], [5.419, 7.161, 14.328], [4.305, 7.188, 12.719], [0.586, 10.144, 13.846], [9.439, 6.686, 19.86], [6.853, 3.259, 20.049], [6.178, 6.731, 16.356], [1.841, 0.229, 12.47], [9.486, 3.209, 14.384], [0.509, 3.084, 18.155]]}, "structure_after_r2SCAN": {"cell_angstrom": [10.5, 10.5, 29.0], "elements": "O O O O O Si Si Si Si O Si Si O O O O O O O O Si Si O O Si Si O O O O Si O O Si Si O O Si O O Si Si Si Si O Si O O O O O O Si Si O O O Si O O O O O Si O O O O O Si O O Hf O Hf Hf Hf Hf O O O O O O O O O O O Hf O O O O O O O O O O O O O O Hf Hf Hf O O O O O Hf Hf Hf O O O O O Hf Hf Hf Hf Hf Hf O Hf O Hf Hf O O O O O Hf Hf O O Hf O O O Sc O O V V O O O O Sc O O Sc Sc O Sc O O O O O Sc", "tags": "0110100111100100111001010110001111000011111110111000011100000000001110012211112111212112212221211212122112122121212112121221222211221111212221121111111111111111111111", "positions_angstrom": [[1.5, 6.109, 8.634], [9.976, 2.643, 11.751], [1.312, 9.146, 10.444], [9.453, 1.032, 5.307], [7.425, 4.627, 17.778], [4.208, 8.184, 6.312], [9.647, 2.476, 6.102], [10.071, 1.717, 15.097], [0.429, 8.113, 11.32], [3.809, 9.768, 10.793], [8.318, 4.468, 9.372], [3.072, 6.487, 8.501], [7.533, 4.379, 8.003], [5.868, 2.203, 13.205], [8.498, 3.562, 5.688], [2.8, 2.696, 7.626], [2.193, 1.181, 9.931], [5.524, 5.135, 11.509], [5.278, 5.012, 14.301], [9.347, 2.106, 7.665], [7.524, 4.675, 6.417], [9.557, 3.826, 12.802], [7.769, 8.031, 7.746], [4.149, 2.959, 15.282], [6.704, 9.218, 7.776], [10.469, 6.416, 8.858], [7.113, 1.318, 17.904], [3.265, 4.152, 5.542], [8.193, 6.123, 6.032], [9.105, 8.671, 5.506], [2.291, 10.363, 10.929], [1.842, 1.28, 17.846], [9.272, 0.688, 9.824], [6.394, 0.945, 12.293], [9.963, 10.041, 5.818], [0.976, 9.902, 5.299], [5.645, 8.907, 6.591], [2.952, 1.328, 8.491], [7.131, 6.947, 12.608], [2.03, 5.435, 14.375], [7.082, 5.542, 11.792], [4.123, 6.035, 11.491], [8.861, 1.856, 10.88], [1.617, 5.671, 12.833], [9.812, 4.941, 8.989], [2.338, 2.895, 6.07], [6.235, 9.969, 12.86], [3.746, 6.591, 9.996], [7.744, 5.636, 10.325], [3.351, 7.867, 7.665], [0.69, 3.065, 5.937], [9.98, 10.101, 7.441], [4.397, 5.188, 6.18], [5.032, 10.37, 9.94], [5.969, 9.224, 9.258], [2.839, 5.093, 11.921], [5.934, 4.643, 5.977], [2.359, 10.478, 5.914], [3.961, 5.355, 7.748], [3.424, 9.337, 5.492], [2.252, 0.192, 7.546], [2.692, 1.472, 5.319], [4.458, 0.77, 8.754], [8.807, 7.499, 6.639], [10.143, 7.243, 7.502], [4.354, 6.725, 5.565], [10.13, 7.235, 10.217], [8.105, 3.026, 10.067], [5.777, 1.008, 10.814], [9.003, 0.622, 8.222], [7.481, 0.161, 7.792], [1.341, 7.197, 12.308], [4.251, 4.86, 23.044], [5.401, 3.109, 23.468], [8.602, 8.414, 19.321], [3.178, 4.892, 15.875], [0.582, 6.628, 18.179], [8.189, 7.52, 16.093], [10.651, 3.118, 23.472], [1.979, 10.072, 19.87], [4.34, 6.587, 19.549], [4.433, 10.2, 19.63], [2.959, 3.116, 23.419], [1.334, 8.519, 15.001], [5.722, 4.86, 21.654], [1.879, 3.234, 19.701], [10.089, 4.859, 17.765], [5.72, 8.362, 21.652], [10.648, 10.117, 23.467], [5.806, 10.158, 18.218], [8.206, 10.116, 23.418], [8.248, 8.365, 21.46], [5.722, 1.363, 21.65], [2.01, 3.382, 16.414], [2.956, 10.113, 23.415], [9.563, 10.142, 19.248], [8.98, 5.898, 15.38], [3.0, 1.368, 21.46], [1.144, 1.281, 14.934], [2.998, 8.367, 21.455], [4.564, 1.352, 17.634], [5.398, 10.112, 23.465], [5.396, 6.61, 23.467], [2.259, 5.522, 17.607], [5.789, 6.691, 18.097], [1.586, 10.118, 21.942], [3.143, 1.328, 19.351], [8.249, 4.864, 21.463], [10.647, 6.614, 23.468], [9.673, 7.906, 17.486], [8.204, 6.618, 23.418], [2.006, 8.21, 17.624], [6.84, 3.112, 21.943], [8.489, 1.26, 19.402], [1.59, 3.118, 21.944], [4.41, 3.134, 19.457], [4.684, 8.435, 17.873], [8.251, 1.368, 21.462], [7.063, 10.065, 19.832], [8.208, 3.116, 23.419], [3.289, 4.88, 19.315], [4.249, 8.361, 23.041], [9.499, 8.365, 23.046], [8.631, 4.781, 19.392], [6.836, 6.612, 21.943], [9.502, 4.864, 23.047], [2.955, 6.617, 23.411], [4.254, 1.362, 23.043], [1.813, 6.693, 19.818], [5.926, 3.065, 18.105], [6.837, 10.113, 21.942], [0.47, 8.367, 21.656], [7.106, 6.563, 19.668], [9.609, 2.924, 19.358], [4.735, 4.836, 17.563], [6.783, 3.203, 15.722], [9.503, 1.367, 23.047], [3.177, 8.469, 19.378], [0.472, 1.371, 21.656], [3.0, 4.862, 21.458], [1.585, 6.616, 21.939], [7.201, 8.494, 17.798], [3.737, 7.134, 15.548], [0.47, 4.866, 21.654], [8.719, 4.184, 16.174], [9.402, 0.401, 14.453], [7.994, 1.12, 12.029], [5.615, 3.362, 14.515], [2.695, 8.474, 15.986], [7.485, 8.544, 14.636], [9.725, 2.284, 16.589], [8.025, 4.418, 12.611], [0.177, 4.946, 12.61], [2.805, 1.507, 16.129], [9.926, 8.919, 12.346], [3.418, 9.971, 15.791], [7.894, 8.895, 12.813], [5.541, 7.141, 14.195], [4.353, 7.143, 12.645], [0.653, 10.045, 13.788], [9.669, 6.599, 19.667], [7.068, 3.144, 19.811], [6.376, 6.672, 16.136], [1.883, 0.186, 12.436], [9.589, 3.144, 14.304], [0.702, 2.983, 17.974]]}, "run_times": ["melt and quench of 2 cells with the learned potential PET-MAD, 64 runs (166 atoms): 2,687 to 6,491 s each on 4 vCPUs (AMD EPYC, Intel Xeon).", "r²SCAN relaxation, 128 runs (166 atoms): 112 to 1,077 s each on 16 vCPUs (AMD EPYC, Intel Xeon).", "HSE06 single point, 4 runs (166 atoms): 555 to 1,062 s each on 16 vCPUs (AMD EPYC, Intel Xeon)."]}